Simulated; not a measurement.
{"formula": "VCr2Rh9", "space_group": "P4/mmm", "property": "orbital make-up of the electronic states", "method": {"name": "r²SCAN, with Löwdin's projections of the states", "program": "our DFT code", "known_error": "In our tests on 61 crystals, our DFT code and VASP agreed within 0.05 eV on a centre and 1 point on a share nine times in ten, but another choice of orbitals often changes a share by 10 to 60% of itself, and typically moves a centre by 0.1 eV, or by 0.3 for an early metal's d and 0.7 for a metal's p."}, "notes": ["Our DFT code projects the states on free atoms' orbitals, made orthogonal by Löwdin's method, and our own script averages over energy, so counts and shares are approximate.", "A shell's centre is the mean energy of the middle 80% of its filled states, over all its element's atoms, and its marks are the means around their 10% and 90% points. Its count includes its share of the bonds, so a formally empty shell has one too.", "Energies are from the Fermi level, and states are counted down to −12 eV, or −17 for V 3d and Cr 3d. A shell may have gaps between its marks, so its centre is a mean and needn't be a level. Weight in a distant band can pull a mark far out, and the centre too.", "Densities of states are of both spins, and are converged to about 5%, except beside narrow peaks and in dips. Those at the Fermi level are averaged over about 0.1 eV, so beside a steep edge they take in its tail.", "The rest of the states lies in shells that aren't named, such as most elements' outer s, or in no orbital, as between the atoms. Most metals' empty p shells aren't projected on, so their neighbours' counts and shares take in part of that weight.", "The remaining notes are on the crystal's structure and ground state.", "r²SCAN puts the magnetic metals Cr, Fe and Co too low in energy beside many of their compounds, so one that has been made can seem unstable, most of all where that element is among its competing phases.", "r²SCAN can give a metal moments that are too large, or that the real one lacks, and can choose the wrong order."], "structure": {"cell": {"a": 3.787, "c": 11.352}, "sites": [["V", "1a", 0, 0, 0], ["Cr", "2g", 0, 0, 0.3353], ["Rh", "1c", 0.5, 0.5, 0], ["Rh", "2e", 0, 0.5, 0.5], ["Rh", "2h", 0.5, 0.5, 0.3322], ["Rh", "4i", 0, 0.5, 0.1635]], "relaxed_in": "r²SCAN", "starting_structure": "a calculated one from the Alexandria database"}, "values": {"filled_shells": {"V 3d": {"electrons_per_atom": 3.7, "centre_eV": -2.4, "lower_mark_eV": -5.1, "upper_mark_eV": -0.5}, "Cr 3d": {"electrons_per_atom": 4.9, "centre_eV": -2.29, "lower_mark_eV": -4.9, "upper_mark_eV": -0.5}, "Rh 4d": {"electrons_per_atom": 8.2, "centre_eV": -3.07, "lower_mark_eV": -5.2, "upper_mark_eV": -0.8}}, "states_at_the_fermi_level_per_eV_per_atom": 0.97, "mean_states_per_eV_per_atom_in_ranges_from_the_fermi_level": {"−1.5 to 0 eV": 1.21, "−0.3 to 0 eV": 0.92, "0 to 0.3 eV": 0.84, "0 to 1.5 eV": 0.97}, "shares_at_the_fermi_level_percent": {"Rh 4d": 64, "Cr 3d": 17, "V 3d": 9, "the rest": 10}, "states_at_the_fermi_level_per_eV_per_atom_of_its_element": {"V 3d": 0.99, "Cr 3d": 1.0, "Rh 4d": 0.83}}, "ground_state": {"method": "r²SCAN", "program": "our DFT code", "energy_above_hull_meV_per_atom": 10, "magnetic_order": "antiferromagnetic"}, "notes_on_the_results": {"notes": ["Within 1.5 eV of the Fermi level the density of states, per eV and atom and averaged over about 0.1 eV, is highest (1.69) at −1.35 eV. Within 1.5 eV of the Fermi level it is lowest (0.75) at +1.35 eV."]}, "run_times": {"this_property": ["Our DFT code, r²SCAN single point with density of states (24 atoms, 7×7×7 k-mesh, 13×13×13 k-mesh for the density of states, spin-polarised): 1.8 min on 16 vCPUs (AMD EPYC)."]}}